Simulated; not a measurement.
{"formula": "BaCaIn2Sn2", "space_group": "P-3m1", "property": "electric field gradients and quadrupole couplings", "method": {"name": "r²SCAN", "program": "dft", "known_error": "In our tests on 74 crystals, 83 quadrupole couplings of various elements lay typically 10% from the measured ones, and within 25% four times in five, though small ones can be far off."}, "notes": ["The gradients are for atoms at rest. Vzz is the tensor's principal value of largest size. A coupling is the size of eQVzz/h, for the isotope's tabulated quadrupole moment Q (Stone, IAEA, INDC(NDS)-0833, 2021).", "Spin–orbit coupling is left out, which can move the gradients at and beside In and Sn. In our tests it moved some heavy elements' by next to nothing, and Bi's in Bi₂Se₃ by over half."], "caution": "Some of these results are doubtful; see the notes after them.", "values": {"sites": {"Ba": {"Vzz_1e21_V_per_m2": 3.3, "asymmetry": 0.0, "isotope": "137Ba", "quadrupole_coupling_size_MHz": 18.8, "highest_NQR_line_MHz": 9.41}, "Ca": {"Vzz_1e21_V_per_m2": 0.71, "asymmetry": 0.0, "isotope": "43Ca", "quadrupole_coupling_size_MHz": 0.703, "highest_NQR_line_MHz": 0.151}, "In": {"Vzz_1e21_V_per_m2": 3.41, "asymmetry": 0.0, "Vzz_axis": "along c", "isotope": "115In", "quadrupole_coupling_size_MHz": 63.6, "highest_NQR_line_MHz": 10.6}, "Sn": {"Vzz_1e21_V_per_m2": 2.08, "asymmetry": 0.0}}}, "structure": {"cell": {"a": 4.769, "c": 9.879}, "sites": [["Ba", "1a", 0, 0, 0], ["Ca", "1b", 0, 0, 0.5], ["In", "2d", "1/3", "2/3", 0.2274], ["Sn", "2d", "1/3", "2/3", 0.6905]], "relaxed_in": "r²SCAN", "starting_structure": "a calculated one from the Alexandria database"}, "ground_state": {"method": "r²SCAN", "program": "dft", "energy_above_hull_meV_per_atom": 66, "magnetic_order": "none"}, "notes_on_the_results": {"notes": ["By Löwdin's projections, In's p orbital along the axis of Vzz holds 0.76 electrons, and the two across it 0.69 each on average. These counts move charge from anions to cations, so they compare only between sites with like neighbours, and to about 0.03 electron. In our tests an imbalance of under 0.2 electron followed the gradient poorly.", "At Ba, Ca and Sn, a coarser mesh of k-points may change the gradient by up to a quarter, or by 0.04 × 10²¹ V/m² where it is small."]}, "run_times": {"this_property": ["r²SCAN single point with electric field gradients (6 atoms, 2,601 k-points): 16 s on 16 vCPUs (AMD EPYC).", "r²SCAN single point with electric field gradients (6 atoms, 1,125 k-points): 17 s on 4 vCPUs (AMD EPYC).", "r²SCAN single point (6 atoms, 540 k-points): 19 s on 4 vCPUs (AMD EPYC).", "Together these used 6.7 vCPU-minutes."]}}